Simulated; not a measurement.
{"material": "amorphous Tb₀.₈B₀.₂O₁.₅ on 4H-SiC", "family": "amorphous insulators on GaN and silicon carbide", "design": {"channel": "4H-SiC", "host": "Tb", "guest": "B", "share": 0.2, "nitrogen": 0}, "what": "one periodic stack of amorphous Tb₀.₈B₀.₂O₁.₅ and 4H-SiC(0001), with two interfaces", "formula": "Tb32B8C120H24O72Si120", "method": "Quenched from the melt with the learned potential PET-MAD, and partly relaxed in r²SCAN (our DFT code) with the channel's inner planes held. The barriers use this stack's line-up, HSE06 edges for the channel, and dielectric-dependent PBE0 edges for the vibrating glass. The channel is two mirrored halves, whose backs are capped with hydrogen and face each other across a gap.", "check_against_measurements": {"summary": "Barriers for holes were compared with 18 photoemission values from three groups, mostly of simple oxides on GaN. A change of insulator within one group's values was 0.63 eV off, against 1.03 eV for predicting no change, but among the metal oxides alone it was hardly better than predicting no change. Barriers for electrons failed the same check (1.6 eV off, no better than no change), and oxynitrides, the interface's own dipole and the other properties are unchecked.", "properties": {"barrier for holes": {"bar": "missed, with an error in a change of 0.63 eV, where 0.5 was allowed and predicting no change gives 1.03", "least_change_taken_as_resolved": "0.65 eV"}}, "failed": {"barrier for electrons": "an error in a change of 1.63 eV, against a bar of 0.50 and 1.60 for predicting no change"}}, "known_limit": "Against 12 measured cases on GaN and SiC, ten of this method's conduction edges were within about 0.8 eV, as often high as low. MgO's was about 3 eV too low, and that of an oxide of Al and Ti 1.5 eV too high. So a change in the barrier for electrons between insulators was no better than predicting none. Where our DFT code holds a lanthanide's 4f shell in the core, it uses pslibrary's PAW files with an added f projector. That projector was set by agreement with VASP, so a repeat in VASP isn't wholly independent.", "caveats": ["The learned potential treated Tb as Y. DFT has Tb with its 4f shell in the core, so the edges leave out any 4f levels.", "By our own rule, a cell is partly crystallised if its cations' strongest Bragg peak is over half a perfect crystal's. Glassy ones have 0.15 to 0.4 of it, and some lie between.", "The hybrid's gaps of these glasses can miss those of real films by about 2 eV either way. Silica's is 9.9 eV against a measured 8.9 (Afanas'ev and Stesmans, 2000), and MgO's barriers on GaN are 2.3 eV for holes and 0.1 for electrons, against a measured 1.2 and 2.8 (Supardan and colleagues, 2019)."], "quench_ps": 13.8, "partly_crystallised": false, "strongest_bragg_peak_of_the_cations": 0.284, "barriers_ev": {"electrons": 0.587, "holes": 2.167}, "r2scan_gap_at_one_k_point_ev": 3.038, "largest_force_left_ev_angstrom": 0.148, "structure_from_learned_potential": {"lattice_angstrom": [[9.228, 5.328, 0.0], [-9.228, 5.328, 0.0], [0.0, 0.0, 44.869]], "sites_fractional": [["Si", 0.0017, 0.4974, 0.6093], ["Si", 0.167, 0.8389, 0.6128], ["Si", 0.9945, 0.9945, 0.6108], ["Si", 0.1636, 0.3327, 0.6086], ["Si", 0.3329, 0.6731, 0.6125], ["Si", 0.3339, 0.169, 0.6103], ["Si", 0.5015, 0.4998, 0.6129], ["Si", 0.666, 0.8351, 0.6118], ["Si", 0.5009, 0.0024, 0.6116], ["Si", 0.6684, 0.3348, 0.6114], ["Si", 0.8383, 0.6627, 0.6112], ["Si", 0.8405, 0.173, 0.6092], ["C", 0.1663, 0.67, 0.598], ["C", 0.3347, 0.0021, 0.5972], ["C", 0.1639, 0.1647, 0.5971], ["C", 0.3345, 0.5029, 0.5985], ["C", 0.5, 0.835, 0.5975], ["C", 0.5018, 0.3356, 0.5971], ["C", 0.6689, 0.6671, 0.5986], ["C", 0.832, 0.0011, 0.5969], ["C", 0.669, 0.168, 0.5976], ["C", 0.8349, 0.4975, 0.5964], ["C", 0.0001, 0.8323, 0.5968], ["C", 0.0022, 0.3349, 0.5942], ["Si", 0.1668, 0.6677, 0.5552], ["Si", 0.3334, 0.0, 0.555], ["Si", 0.1659, 0.1659, 0.5546], ["Si", 0.334, 0.5011, 0.5553], ["Si", 0.4998, 0.8335, 0.5551], ["Si", 0.5005, 0.3341, 0.5549], ["Si", 0.6669, 0.6666, 0.5555], ["Si", 0.8328, 0.9999, 0.5547], ["Si", 0.6667, 0.1667, 0.5549], ["Si", 0.8334, 0.4996, 0.5545], ["Si", 0.0001, 0.833, 0.5548], ["Si", 0.0002, 0.3335, 0.5533], ["C", 0.1667, 0.5, 0.5407], ["C", 0.3333, 0.8333, 0.5407], ["C", 0.1667, 1.0, 0.5407], ["C", 0.3333, 0.3333, 0.5407], ["C", 0.5, 0.6667, 0.5407], ["C", 0.5, 0.1667, 0.5407], ["C", 0.6667, 0.5, 0.5407], ["C", 0.8333, 0.8333, 0.5407], ["C", 0.6667, 1.0, 0.5407], ["C", 0.8333, 0.3333, 0.5407], ["C", 0.0, 0.6667, 0.5407], ["C", 0.0, 0.1667, 0.5407], ["Si", 0.1667, 0.5, 0.4985], ["Si", 0.3333, 0.8333, 0.4985], ["Si", 0.1667, 1.0, 0.4985], ["Si", 0.3333, 0.3333, 0.4985], ["Si", 0.5, 0.6667, 0.4985], ["Si", 0.5, 0.1667, 0.4985], ["Si", 0.6667, 0.5, 0.4985], ["Si", 0.8333, 0.8333, 0.4985], ["Si", 0.6667, 1.0, 0.4985], ["Si", 0.8333, 0.3333, 0.4985], ["Si", 0.0, 0.6667, 0.4985], ["Si", 0.0, 0.1667, 0.4985], ["C", 0.1667, 0.6667, 0.4845], ["C", 0.3333, 0.0, 0.4845], ["C", 0.1667, 0.1667, 0.4845], ["C", 0.3333, 0.5, 0.4845], ["C", 0.5, 0.8333, 0.4845], ["C", 0.5, 0.3333, 0.4845], ["C", 0.6667, 0.6667, 0.4845], ["C", 0.8333, 0.0, 0.4845], ["C", 0.6667, 0.1667, 0.4845], ["C", 0.8333, 0.5, 0.4845], ["C", 0.0, 0.8333, 0.4845], ["C", 0.0, 0.3333, 0.4845], ["Si", 0.1667, 0.6667, 0.4424], ["Si", 0.3333, 0.0, 0.4424], ["Si", 0.1667, 0.1667, 0.4424], ["Si", 0.3333, 0.5, 0.4424], ["Si", 0.5, 0.8333, 0.4424], ["Si", 0.5, 0.3333, 0.4424], ["Si", 0.6667, 0.6667, 0.4424], ["Si", 0.8333, 0.0, 0.4424], ["Si", 0.6667, 0.1667, 0.4424], ["Si", 0.8333, 0.5, 0.4424], ["Si", 0.0, 0.8333, 0.4424], ["Si", 0.0, 0.3333, 0.4424], ["C", 1.0, 0.5, 0.4285], ["C", 0.1667, 0.8333, 0.4285], ["C", 0.0, 0.0, 0.4285], ["C", 0.1667, 0.3333, 0.4285], ["C", 0.3333, 0.6667, 0.4285], ["C", 0.3333, 0.1667, 0.4285], ["C", 0.5, 0.5, 0.4285], ["C", 0.6667, 0.8333, 0.4285], ["C", 0.5, 1.0, 0.4285], ["C", 0.6667, 0.3333, 0.4285], ["C", 0.8333, 0.6667, 0.4285], ["C", 0.8333, 0.1667, 0.4285], ["Si", 1.0, 0.5, 0.3863], ["Si", 0.1667, 0.8333, 0.3863], ["Si", 0.0, 0.0, 0.3863], ["Si", 0.1667, 0.3333, 0.3863], ["Si", 0.3333, 0.6667, 0.3863], ["Si", 0.3333, 0.1667, 0.3863], ["Si", 0.5, 0.5, 0.3863], ["Si", 0.6667, 0.8333, 0.3863], ["Si", 0.5, 1.0, 0.3863], ["Si", 0.6667, 0.3333, 0.3863], ["Si", 0.8333, 0.6667, 0.3863], ["Si", 0.8333, 0.1667, 0.3863], ["C", 0.1667, 0.6667, 0.3722], ["C", 0.3333, 0.0, 0.3722], ["C", 0.1667, 0.1667, 0.3722], ["C", 0.3333, 0.5, 0.3722], ["C", 0.5, 0.8333, 0.3722], ["C", 0.5, 0.3333, 0.3722], ["C", 0.6667, 0.6667, 0.3722], ["C", 0.8333, 0.0, 0.3722], ["C", 0.6667, 0.1667, 0.3722], ["C", 0.8333, 0.5, 0.3722], ["C", 0.0, 0.8333, 0.3722], ["C", 0.0, 0.3333, 0.3722], ["H", 0.1667, 0.6667, 0.3484], ["H", 0.3333, 0.0, 0.3484], ["H", 0.1667, 0.1667, 0.3484], ["H", 0.3333, 0.5, 0.3484], ["H", 0.5, 0.8333, 0.3484], ["H", 0.5, 0.3333, 0.3484], ["H", 0.6667, 0.6667, 0.3484], ["H", 0.8333, 0.0, 0.3484], ["H", 0.6667, 0.1667, 0.3484], ["H", 0.8333, 0.5, 0.3484], ["H", 0.0, 0.8333, 0.3484], ["H", 0.0, 0.3333, 0.3484], ["Si", 0.0071, 0.5128, 0.9987], ["Si", 0.1693, 0.8383, 0.0046], ["Si", 0.003, 0.0065, 0.9996], ["Si", 0.1677, 0.3411, 0.9998], ["Si", 0.3316, 0.6762, 0.9996], ["Si", 0.3338, 0.171, 0.0021], ["Si", 0.499, 0.5029, 0.001], ["Si", 0.666, 0.8297, 0.9953], ["Si", 0.4997, 0.012, 0.9995], ["Si", 0.6705, 0.3439, 1.0], ["Si", 0.8426, 0.6772, 0.0007], ["Si", 0.8323, 0.1717, 0.9984], ["C", 0.1683, 0.6709, 0.0161], ["C", 0.3354, 0.0062, 0.0157], ["C", 0.168, 0.1738, 0.0139], ["C", 0.3338, 0.5085, 0.0136], ["C", 0.5022, 0.8418, 0.0112], ["C", 0.5011, 0.3372, 0.0147], ["C", 0.6692, 0.6687, 0.0137], ["C", 0.8325, 0.0027, 0.0118], ["C", 0.668, 0.1738, 0.0133], ["C", 0.8389, 0.5073, 0.0137], ["C", 0.0039, 0.8428, 0.0154], ["C", 0.9997, 0.3397, 0.0127], ["Si", 0.1667, 0.6663, 0.0571], ["Si", 0.3343, 0.0011, 0.0571], ["Si", 0.1665, 0.1678, 0.0561], ["Si", 0.3333, 0.5018, 0.0559], ["Si", 0.5009, 0.835, 0.0549], ["Si", 0.5006, 0.3342, 0.0565], ["Si", 0.6672, 0.6674, 0.0557], ["Si", 0.8326, 0.9999, 0.0549], ["Si", 0.667, 0.1676, 0.0558], ["Si", 0.8344, 0.501, 0.0559], ["Si", 0.9999, 0.8349, 0.0568], ["Si", 0.9996, 0.3345, 0.0554], ["C", 0.1667, 0.5, 0.07], ["C", 0.3333, 0.8333, 0.07], ["C", 0.1667, 1.0, 0.07], ["C", 0.3333, 0.3333, 0.07], ["C", 0.5, 0.6667, 0.07], ["C", 0.5, 0.1667, 0.07], ["C", 0.6667, 0.5, 0.07], ["C", 0.8333, 0.8333, 0.07], ["C", 0.6667, 1.0, 0.07], ["C", 0.8333, 0.3333, 0.07], ["C", 0.0, 0.6667, 0.07], ["C", 0.0, 0.1667, 0.07], ["Si", 0.1667, 0.5, 0.1122], ["Si", 0.3333, 0.8333, 0.1122], ["Si", 0.1667, 1.0, 0.1122], ["Si", 0.3333, 0.3333, 0.1122], ["Si", 0.5, 0.6667, 0.1122], ["Si", 0.5, 0.1667, 0.1122], ["Si", 0.6667, 0.5, 0.1122], ["Si", 0.8333, 0.8333, 0.1122], ["Si", 0.6667, 1.0, 0.1122], ["Si", 0.8333, 0.3333, 0.1122], ["Si", 0.0, 0.6667, 0.1122], ["Si", 0.0, 0.1667, 0.1122], ["C", 0.1667, 0.6667, 0.1263], ["C", 0.3333, 0.0, 0.1263], ["C", 0.1667, 0.1667, 0.1263], ["C", 0.3333, 0.5, 0.1263], ["C", 0.5, 0.8333, 0.1263], ["C", 0.5, 0.3333, 0.1263], ["C", 0.6667, 0.6667, 0.1263], ["C", 0.8333, 0.0, 0.1263], ["C", 0.6667, 0.1667, 0.1263], ["C", 0.8333, 0.5, 0.1263], ["C", 0.0, 0.8333, 0.1263], ["C", 0.0, 0.3333, 0.1263], ["Si", 0.1667, 0.6667, 0.1684], ["Si", 0.3333, 0.0, 0.1684], ["Si", 0.1667, 0.1667, 0.1684], ["Si", 0.3333, 0.5, 0.1684], ["Si", 0.5, 0.8333, 0.1684], ["Si", 0.5, 0.3333, 0.1684], ["Si", 0.6667, 0.6667, 0.1684], ["Si", 0.8333, 0.0, 0.1684], ["Si", 0.6667, 0.1667, 0.1684], ["Si", 0.8333, 0.5, 0.1684], ["Si", 0.0, 0.8333, 0.1684], ["Si", 0.0, 0.3333, 0.1684], ["C", 1.0, 0.5, 0.1823], ["C", 0.1667, 0.8333, 0.1823], ["C", 0.0, 0.0, 0.1823], ["C", 0.1667, 0.3333, 0.1823], ["C", 0.3333, 0.6667, 0.1823], ["C", 0.3333, 0.1667, 0.1823], ["C", 0.5, 0.5, 0.1823], ["C", 0.6667, 0.8333, 0.1823], ["C", 0.5, 1.0, 0.1823], ["C", 0.6667, 0.3333, 0.1823], ["C", 0.8333, 0.6667, 0.1823], ["C", 0.8333, 0.1667, 0.1823], ["Si", 1.0, 0.5, 0.2245], ["Si", 0.1667, 0.8333, 0.2245], ["Si", 0.0, 0.0, 0.2245], ["Si", 0.1667, 0.3333, 0.2245], ["Si", 0.3333, 0.6667, 0.2245], ["Si", 0.3333, 0.1667, 0.2245], ["Si", 0.5, 0.5, 0.2245], ["Si", 0.6667, 0.8333, 0.2245], ["Si", 0.5, 1.0, 0.2245], ["Si", 0.6667, 0.3333, 0.2245], ["Si", 0.8333, 0.6667, 0.2245], ["Si", 0.8333, 0.1667, 0.2245], ["C", 0.1667, 0.6667, 0.2385], ["C", 0.3333, 0.0, 0.2385], ["C", 0.1667, 0.1667, 0.2385], ["C", 0.3333, 0.5, 0.2385], ["C", 0.5, 0.8333, 0.2385], ["C", 0.5, 0.3333, 0.2385], ["C", 0.6667, 0.6667, 0.2385], ["C", 0.8333, 0.0, 0.2385], ["C", 0.6667, 0.1667, 0.2385], ["C", 0.8333, 0.5, 0.2385], ["C", 0.0, 0.8333, 0.2385], ["C", 0.0, 0.3333, 0.2385], ["H", 0.1667, 0.6667, 0.2624], ["H", 0.3333, 0.0, 0.2624], ["H", 0.1667, 0.1667, 0.2624], ["H", 0.3333, 0.5, 0.2624], ["H", 0.5, 0.8333, 0.2624], ["H", 0.5, 0.3333, 0.2624], ["H", 0.6667, 0.6667, 0.2624], ["H", 0.8333, 0.0, 0.2624], ["H", 0.6667, 0.1667, 0.2624], ["H", 0.8333, 0.5, 0.2624], ["H", 0.0, 0.8333, 0.2624], ["H", 0.0, 0.3333, 0.2624], ["O", 0.0762, 0.5356, 0.7862], ["O", 0.8727, 0.2021, 0.6462], ["B", 0.5498, 0.2138, 0.8442], ["Tb", 0.7967, 0.7747, 0.6759], ["O", 0.6012, 0.8874, 0.8278], ["Tb", 0.3344, 0.4978, 0.9312], ["O", 0.3043, 0.4885, 0.8374], ["Tb", 0.4724, 0.7533, 0.747], ["O", 0.3277, 0.7006, 0.7873], ["O", 0.6552, 0.1912, 0.8325], ["O", 0.1644, 0.8443, 0.7392], ["Tb", 0.6686, 0.5025, 0.7514], ["O", 0.6161, 0.0546, 0.895], ["O", 0.0007, 0.4653, 0.6458], ["O", 0.6001, 0.6157, 0.8323], ["O", 0.9346, 0.3013, 0.9029], ["O", 0.505, 0.0038, 0.6484], ["O", 0.9864, 0.6357, 0.7142], ["O", 0.6699, 0.8437, 0.6484], ["Tb", 0.4225, 0.9298, 0.8144], ["O", 0.5527, 0.6154, 0.7707], ["O", 0.2457, 0.5583, 0.8944], ["O", 0.0409, 0.5561, 0.9621], ["O", 0.7022, 0.2361, 0.7036], ["O", 0.8306, 0.1802, 0.9618], ["B", 0.0504, 0.7793, 0.7191], ["O", 0.9265, 0.2179, 0.7657], ["Tb", 0.1384, 0.3439, 0.7338], ["Tb", 0.1256, 0.3562, 0.865], ["Tb", 0.1136, 0.956, 0.8461], ["O", 0.1724, 0.7411, 0.9233], ["O", 0.3382, 0.1591, 0.9653], ["O", 0.019, 0.3516, 0.6893], ["B", 0.9691, 0.6045, 0.8446], ["O", 0.8701, 0.6934, 0.9648], ["O", 0.0039, 0.8675, 0.7059], ["O", 0.1752, 0.8564, 0.6489], ["Tb", 0.5024, 0.3018, 0.681], ["Tb", 0.68, 0.5546, 0.9385], ["O", 0.2052, 0.2873, 0.9055], ["O", 0.6982, 0.9214, 0.7624], ["Tb", 0.3236, 0.0913, 0.7525], ["Tb", 0.7092, 0.5718, 0.8678], ["O", 0.986, 0.7052, 0.8658], ["Tb", 0.7494, 0.0485, 0.8601], ["B", 0.175, 0.6992, 0.9539], ["O", 0.9369, 0.9522, 0.8183], ["O", 0.3427, 0.8097, 0.8573], ["Tb", 0.3753, 0.9365, 0.8952], ["Tb", 0.4486, 0.6808, 0.86], ["Tb", 0.6963, 0.1469, 0.7489], ["Tb", 0.0021, 0.1768, 0.9326], ["Tb", 0.3348, 0.8725, 0.6816], ["Tb", 0.0561, 0.1746, 0.801], ["Tb", 0.8688, 0.362, 0.8071], ["Tb", 0.696, 0.0443, 0.6783], ["Tb", 0.4269, 0.4428, 0.8042], ["O", 0.9377, 0.2255, 0.8338], ["Tb", 0.3636, 0.2473, 0.8837], ["O", 0.8265, 0.7498, 0.9075], ["B", 0.7994, 0.8554, 0.8964], ["O", 0.4649, 0.1717, 0.9212], ["O", 0.7527, 0.3639, 0.7679], ["O", 0.8345, 0.9787, 0.7011], ["O", 0.4553, 0.3155, 0.7679], ["O", 0.9788, 0.9761, 0.647], ["O", 0.3315, 0.1775, 0.6465], ["O", 0.3019, 0.6806, 0.9625], ["O", 0.2714, 0.3, 0.6998], ["O", 0.204, 0.1969, 0.8417], ["O", 0.6708, 0.3385, 0.6478], ["B", 0.2144, 0.559, 0.7857], ["O", 0.6725, 0.5118, 0.7028], ["O", 0.1968, 0.9957, 0.8941], ["O", 0.2308, 0.4379, 0.78], ["O", 0.8548, 0.7415, 0.7648], ["O", 0.1979, 0.9081, 0.8057], ["O", 0.4172, 0.0948, 0.8526], ["O", 0.1759, 0.8261, 0.9684], ["O", 0.6725, 0.3575, 0.9637], ["O", 0.3063, 0.5741, 0.7194], ["O", 0.5192, 0.9061, 0.7092], ["O", 0.7772, 0.4614, 0.9055], ["Tb", 0.3188, 0.5027, 0.6753], ["O", 0.3305, 0.6841, 0.6492], ["Tb", 0.1546, 0.0801, 0.6792], ["Tb", 0.0181, 0.5409, 0.9005], ["O", 0.1371, 0.3318, 0.6457], ["O", 0.125, 0.1273, 0.7556], ["O", 0.5609, 0.3471, 0.8489], ["O", 0.4944, 0.4924, 0.6499], ["O", 0.3465, 0.0794, 0.7025], ["Tb", 0.0431, 0.7245, 0.78], ["B", 0.008, 0.3343, 0.6581], ["B", 0.4321, 0.1308, 0.9502], ["O", 0.513, 0.4978, 0.8997], ["O", 0.4845, 0.4873, 0.9649], ["O", 0.8497, 0.6482, 0.6474], ["O", 0.0054, 0.5007, 0.8507], ["O", 0.6554, 0.7979, 0.9605], ["O", 0.0178, 0.0123, 0.9629], ["Tb", 0.7155, 0.7954, 0.8012], ["O", 0.4801, 0.028, 0.7692], ["Tb", 0.7154, 0.2391, 0.9254], ["O", 0.9048, 0.9992, 0.8978], ["Tb", 0.8534, 0.4583, 0.6839], ["Tb", 0.0439, 0.8688, 0.9314], ["Tb", 0.9034, 0.9552, 0.7435], ["O", 0.6789, 0.8136, 0.8799], ["O", 0.4908, 0.0486, 0.9625], ["O", 0.1664, 0.3448, 0.9634], ["O", 0.8871, 0.5897, 0.8198]]}, "structure_after_r2scan": {"lattice_angstrom": [[9.228, 5.328, 0.0], [-9.228, 5.328, 0.0], [0.0, 0.0, 44.869]], "sites_fractional": [["Si", 0.9993, 0.4946, 0.6097], ["Si", 0.1664, 0.8364, 0.6127], ["Si", 0.9937, 0.9942, 0.6103], ["Si", 0.1608, 0.3288, 0.6081], ["Si", 0.3313, 0.6669, 0.6123], ["Si", 0.332, 0.166, 0.6104], ["Si", 0.5037, 0.4997, 0.6125], ["Si", 0.6651, 0.8317, 0.6109], ["Si", 0.499, 0.9977, 0.6119], ["Si", 0.666, 0.331, 0.6115], ["Si", 0.8385, 0.6615, 0.6109], ["Si", 0.8372, 0.1694, 0.6084], ["C", 0.165, 0.6668, 0.5983], ["C", 0.334, 0.9996, 0.5973], ["C", 0.1637, 0.1633, 0.5966], ["C", 0.3336, 0.4989, 0.5985], ["C", 0.4978, 0.8309, 0.5974], ["C", 0.5002, 0.3331, 0.5974], ["C", 0.6694, 0.6655, 0.5979], ["C", 0.8303, 0.9989, 0.5963], ["C", 0.6659, 0.1645, 0.5975], ["C", 0.8331, 0.4947, 0.5966], ["C", 0.0002, 0.831, 0.5967], ["C", 0.0002, 0.333, 0.594], ["Si", 0.1663, 0.6671, 0.5553], ["Si", 0.3334, 0.9996, 0.5551], ["Si", 0.166, 0.1657, 0.5545], ["Si", 0.3339, 0.5002, 0.5552], ["Si", 0.4993, 0.8329, 0.5551], ["Si", 0.5003, 0.3336, 0.5551], ["Si", 0.6672, 0.6663, 0.5552], ["Si", 0.8325, 0.9995, 0.5544], ["Si", 0.666, 0.166, 0.5549], ["Si", 0.8332, 0.499, 0.5546], ["Si", 0.0003, 0.8327, 0.5549], ["Si", 0.9998, 0.3333, 0.5532], ["C", 0.1667, 0.5, 0.5407], ["C", 0.3333, 0.8333, 0.5407], ["C", 0.1667, 1.0, 0.5407], ["C", 0.3333, 0.3333, 0.5407], ["C", 0.5, 0.6667, 0.5407], ["C", 0.5, 0.1667, 0.5407], ["C", 0.6667, 0.5, 0.5407], ["C", 0.8333, 0.8333, 0.5407], ["C", 0.6667, 1.0, 0.5407], ["C", 0.8333, 0.3333, 0.5407], ["C", 0.0, 0.6667, 0.5407], ["C", 0.0, 0.1667, 0.5407], ["Si", 0.1667, 0.5, 0.4985], ["Si", 0.3333, 0.8333, 0.4985], ["Si", 0.1667, 1.0, 0.4985], ["Si", 0.3333, 0.3333, 0.4985], ["Si", 0.5, 0.6667, 0.4985], ["Si", 0.5, 0.1667, 0.4985], ["Si", 0.6667, 0.5, 0.4985], ["Si", 0.8333, 0.8333, 0.4985], ["Si", 0.6667, 1.0, 0.4985], ["Si", 0.8333, 0.3333, 0.4985], ["Si", 0.0, 0.6667, 0.4985], ["Si", 0.0, 0.1667, 0.4985], ["C", 0.1667, 0.6667, 0.4845], ["C", 0.3333, 0.0, 0.4845], ["C", 0.1667, 0.1667, 0.4845], ["C", 0.3333, 0.5, 0.4845], ["C", 0.5, 0.8333, 0.4845], ["C", 0.5, 0.3333, 0.4845], ["C", 0.6667, 0.6667, 0.4845], ["C", 0.8333, 0.0, 0.4845], ["C", 0.6667, 0.1667, 0.4845], ["C", 0.8333, 0.5, 0.4845], ["C", 0.0, 0.8333, 0.4845], ["C", 0.0, 0.3333, 0.4845], ["Si", 0.1667, 0.6667, 0.4424], ["Si", 0.3333, 0.0, 0.4424], ["Si", 0.1667, 0.1667, 0.4424], ["Si", 0.3333, 0.5, 0.4424], ["Si", 0.5, 0.8333, 0.4424], ["Si", 0.5, 0.3333, 0.4424], ["Si", 0.6667, 0.6667, 0.4424], ["Si", 0.8333, 0.0, 0.4424], ["Si", 0.6667, 0.1667, 0.4424], ["Si", 0.8333, 0.5, 0.4424], ["Si", 0.0, 0.8333, 0.4424], ["Si", 0.0, 0.3333, 0.4424], ["C", 1.0, 0.5, 0.4285], ["C", 0.1667, 0.8333, 0.4285], ["C", 0.0, 0.0, 0.4285], ["C", 0.1667, 0.3333, 0.4285], ["C", 0.3333, 0.6667, 0.4285], ["C", 0.3333, 0.1667, 0.4285], ["C", 0.5, 0.5, 0.4285], ["C", 0.6667, 0.8333, 0.4285], ["C", 0.5, 1.0, 0.4285], ["C", 0.6667, 0.3333, 0.4285], ["C", 0.8333, 0.6667, 0.4285], ["C", 0.8333, 0.1667, 0.4285], ["Si", 1.0, 0.5, 0.3863], ["Si", 0.1667, 0.8333, 0.3863], ["Si", 0.0, 0.0, 0.3863], ["Si", 0.1667, 0.3333, 0.3863], ["Si", 0.3333, 0.6667, 0.3863], ["Si", 0.3333, 0.1667, 0.3863], ["Si", 0.5, 0.5, 0.3863], ["Si", 0.6667, 0.8333, 0.3863], ["Si", 0.5, 1.0, 0.3863], ["Si", 0.6667, 0.3333, 0.3863], ["Si", 0.8333, 0.6667, 0.3863], ["Si", 0.8333, 0.1667, 0.3863], ["C", 0.1667, 0.6667, 0.3722], ["C", 0.3333, 0.0, 0.3722], ["C", 0.1667, 0.1667, 0.3722], ["C", 0.3333, 0.5, 0.3722], ["C", 0.5, 0.8333, 0.3722], ["C", 0.5, 0.3333, 0.3722], ["C", 0.6667, 0.6667, 0.3722], ["C", 0.8333, 0.0, 0.3722], ["C", 0.6667, 0.1667, 0.3722], ["C", 0.8333, 0.5, 0.3722], ["C", 0.0, 0.8333, 0.3722], ["C", 0.0, 0.3333, 0.3722], ["H", 0.1667, 0.6667, 0.3484], ["H", 0.3333, 0.0, 0.3484], ["H", 0.1667, 0.1667, 0.3484], ["H", 0.3333, 0.5, 0.3484], ["H", 0.5, 0.8333, 0.3484], ["H", 0.5, 0.3333, 0.3484], ["H", 0.6667, 0.6667, 0.3484], ["H", 0.8333, 0.0, 0.3484], ["H", 0.6667, 0.1667, 0.3484], ["H", 0.8333, 0.5, 0.3484], ["H", 0.0, 0.8333, 0.3484], ["H", 0.0, 0.3333, 0.3484], ["Si", 0.0047, 0.5072, 0.9991], ["Si", 0.1677, 0.8334, 0.004], ["Si", 0.0019, 0.0002, 0.9999], ["Si", 0.1642, 0.3336, 0.9997], ["Si", 0.3305, 0.6706, 0.9995], ["Si", 0.3333, 0.1671, 0.0018], ["Si", 0.498, 0.5003, 0.0008], ["Si", 0.667, 0.8313, 0.9955], ["Si", 0.4981, 0.0058, 0.9998], ["Si", 0.6681, 0.3361, 0.0001], ["Si", 0.8382, 0.6709, 0.0005], ["Si", 0.8312, 0.1672, 0.9988], ["C", 0.1671, 0.6669, 0.0159], ["C", 0.3335, 0.0018, 0.0154], ["C", 0.1673, 0.1687, 0.0138], ["C", 0.3314, 0.5028, 0.0132], ["C", 0.5004, 0.8371, 0.0114], ["C", 0.5002, 0.3342, 0.0144], ["C", 0.6674, 0.6668, 0.0134], ["C", 0.8337, 0.0007, 0.0123], ["C", 0.6664, 0.1682, 0.0136], ["C", 0.836, 0.5019, 0.0135], ["C", 0.0018, 0.8363, 0.0151], ["C", 0.9985, 0.3358, 0.0127], ["Si", 0.1666, 0.6658, 0.057], ["Si", 0.3338, 0.0003, 0.0569], ["Si", 0.1665, 0.167, 0.0561], ["Si", 0.3328, 0.5008, 0.0558], ["Si", 0.5004, 0.8342, 0.0549], ["Si", 0.5004, 0.3337, 0.0563], ["Si", 0.6669, 0.6671, 0.0555], ["Si", 0.833, 0.9997, 0.055], ["Si", 0.6667, 0.1667, 0.0559], ["Si", 0.8339, 0.5, 0.0558], ["Si", 0.9996, 0.8339, 0.0567], ["Si", 0.9995, 0.3339, 0.0555], ["C", 0.1667, 0.5, 0.07], ["C", 0.3333, 0.8333, 0.07], ["C", 0.1667, 1.0, 0.07], ["C", 0.3333, 0.3333, 0.07], ["C", 0.5, 0.6667, 0.07], ["C", 0.5, 0.1667, 0.07], ["C", 0.6667, 0.5, 0.07], ["C", 0.8333, 0.8333, 0.07], ["C", 0.6667, 1.0, 0.07], ["C", 0.8333, 0.3333, 0.07], ["C", 0.0, 0.6667, 0.07], ["C", 0.0, 0.1667, 0.07], ["Si", 0.1667, 0.5, 0.1122], ["Si", 0.3333, 0.8333, 0.1122], ["Si", 0.1667, 1.0, 0.1122], ["Si", 0.3333, 0.3333, 0.1122], ["Si", 0.5, 0.6667, 0.1122], ["Si", 0.5, 0.1667, 0.1122], ["Si", 0.6667, 0.5, 0.1122], ["Si", 0.8333, 0.8333, 0.1122], ["Si", 0.6667, 1.0, 0.1122], ["Si", 0.8333, 0.3333, 0.1122], ["Si", 0.0, 0.6667, 0.1122], ["Si", 0.0, 0.1667, 0.1122], ["C", 0.1667, 0.6667, 0.1263], ["C", 0.3333, 0.0, 0.1263], ["C", 0.1667, 0.1667, 0.1263], ["C", 0.3333, 0.5, 0.1263], ["C", 0.5, 0.8333, 0.1263], ["C", 0.5, 0.3333, 0.1263], ["C", 0.6667, 0.6667, 0.1263], ["C", 0.8333, 0.0, 0.1263], ["C", 0.6667, 0.1667, 0.1263], ["C", 0.8333, 0.5, 0.1263], ["C", 0.0, 0.8333, 0.1263], ["C", 0.0, 0.3333, 0.1263], ["Si", 0.1667, 0.6667, 0.1684], ["Si", 0.3333, 0.0, 0.1684], ["Si", 0.1667, 0.1667, 0.1684], ["Si", 0.3333, 0.5, 0.1684], ["Si", 0.5, 0.8333, 0.1684], ["Si", 0.5, 0.3333, 0.1684], ["Si", 0.6667, 0.6667, 0.1684], ["Si", 0.8333, 0.0, 0.1684], ["Si", 0.6667, 0.1667, 0.1684], ["Si", 0.8333, 0.5, 0.1684], ["Si", 0.0, 0.8333, 0.1684], ["Si", 0.0, 0.3333, 0.1684], ["C", 1.0, 0.5, 0.1823], ["C", 0.1667, 0.8333, 0.1823], ["C", 0.0, 0.0, 0.1823], ["C", 0.1667, 0.3333, 0.1823], ["C", 0.3333, 0.6667, 0.1823], ["C", 0.3333, 0.1667, 0.1823], ["C", 0.5, 0.5, 0.1823], ["C", 0.6667, 0.8333, 0.1823], ["C", 0.5, 1.0, 0.1823], ["C", 0.6667, 0.3333, 0.1823], ["C", 0.8333, 0.6667, 0.1823], ["C", 0.8333, 0.1667, 0.1823], ["Si", 1.0, 0.5, 0.2245], ["Si", 0.1667, 0.8333, 0.2245], ["Si", 0.0, 0.0, 0.2245], ["Si", 0.1667, 0.3333, 0.2245], ["Si", 0.3333, 0.6667, 0.2245], ["Si", 0.3333, 0.1667, 0.2245], ["Si", 0.5, 0.5, 0.2245], ["Si", 0.6667, 0.8333, 0.2245], ["Si", 0.5, 1.0, 0.2245], ["Si", 0.6667, 0.3333, 0.2245], ["Si", 0.8333, 0.6667, 0.2245], ["Si", 0.8333, 0.1667, 0.2245], ["C", 0.1667, 0.6667, 0.2385], ["C", 0.3333, 0.0, 0.2385], ["C", 0.1667, 0.1667, 0.2385], ["C", 0.3333, 0.5, 0.2385], ["C", 0.5, 0.8333, 0.2385], ["C", 0.5, 0.3333, 0.2385], ["C", 0.6667, 0.6667, 0.2385], ["C", 0.8333, 0.0, 0.2385], ["C", 0.6667, 0.1667, 0.2385], ["C", 0.8333, 0.5, 0.2385], ["C", 0.0, 0.8333, 0.2385], ["C", 0.0, 0.3333, 0.2385], ["H", 0.1667, 0.6667, 0.2624], ["H", 0.3333, 0.0, 0.2624], ["H", 0.1667, 0.1667, 0.2624], ["H", 0.3333, 0.5, 0.2624], ["H", 0.5, 0.8333, 0.2624], ["H", 0.5, 0.3333, 0.2624], ["H", 0.6667, 0.6667, 0.2624], ["H", 0.8333, 0.0, 0.2624], ["H", 0.6667, 0.1667, 0.2624], ["H", 0.8333, 0.5, 0.2624], ["H", 0.0, 0.8333, 0.2624], ["H", 0.0, 0.3333, 0.2624], ["O", 0.0347, 0.4664, 0.7898], ["O", 0.8653, 0.1963, 0.6454], ["B", 0.5304, 0.1624, 0.8437], ["Tb", 0.7471, 0.718, 0.6766], ["O", 0.5718, 0.83, 0.8263], ["Tb", 0.3207, 0.4681, 0.9309], ["O", 0.2762, 0.4614, 0.8341], ["Tb", 0.4535, 0.7304, 0.7485], ["O", 0.2765, 0.6532, 0.7848], ["O", 0.6131, 0.1161, 0.8289], ["O", 0.15, 0.802, 0.7356], ["Tb", 0.6598, 0.4682, 0.7511], ["O", 0.6028, 0.0218, 0.8925], ["O", 0.9958, 0.4593, 0.6464], ["O", 0.5712, 0.5562, 0.831], ["O", 0.9235, 0.2762, 0.9026], ["O", 0.5018, 0.9938, 0.6489], ["O", 0.9453, 0.5811, 0.7235], ["O", 0.6648, 0.8331, 0.6474], ["Tb", 0.4014, 0.888, 0.8141], ["O", 0.5316, 0.5754, 0.7697], ["O", 0.2318, 0.5282, 0.8935], ["O", 0.0373, 0.5463, 0.962], ["O", 0.6826, 0.2128, 0.7035], ["O", 0.8271, 0.1712, 0.9621], ["B", 0.021, 0.7286, 0.7199], ["O", 0.9128, 0.1568, 0.7567], ["Tb", 0.1255, 0.3065, 0.7306], ["Tb", 0.1037, 0.3247, 0.864], ["Tb", 0.1045, 0.9305, 0.8433], ["O", 0.1679, 0.724, 0.923], ["O", 0.3394, 0.1544, 0.9648], ["O", 0.0026, 0.33, 0.689], ["B", 0.9607, 0.5849, 0.8461], ["O", 0.8595, 0.6791, 0.9644], ["O", 0.9722, 0.8069, 0.7042], ["O", 0.1755, 0.854, 0.6493], ["Tb", 0.4914, 0.2608, 0.6826], ["Tb", 0.6738, 0.5252, 0.9383], ["O", 0.1898, 0.258, 0.9045], ["O", 0.684, 0.8788, 0.7636], ["Tb", 0.3051, 0.0438, 0.7534], ["Tb", 0.6969, 0.5407, 0.8676], ["O", 0.9852, 0.6884, 0.8667], ["Tb", 0.7299, 0.0003, 0.8572], ["B", 0.1726, 0.6877, 0.954], ["O", 0.9166, 0.927, 0.8196], ["O", 0.3261, 0.7751, 0.8575], ["Tb", 0.3589, 0.9061, 0.8951], ["Tb", 0.4297, 0.6392, 0.8595], ["Tb", 0.6827, 0.1087, 0.7483], ["Tb", 0.9869, 0.1493, 0.9328], ["Tb", 0.333, 0.8433, 0.6817], ["Tb", 0.0305, 0.1456, 0.7986], ["Tb", 0.8206, 0.3309, 0.8139], ["Tb", 0.6997, 0.024, 0.6773], ["Tb", 0.3981, 0.3993, 0.8013], ["O", 0.9097, 0.1942, 0.8324], ["Tb", 0.349, 0.2175, 0.8827], ["O", 0.8164, 0.7179, 0.9075], ["B", 0.7917, 0.8211, 0.8947], ["O", 0.4534, 0.1466, 0.9202], ["O", 0.735, 0.3197, 0.7698], ["O", 0.8183, 0.9352, 0.7003], ["O", 0.4454, 0.2743, 0.7667], ["O", 0.9786, 0.9825, 0.6459], ["O", 0.3259, 0.1689, 0.6467], ["O", 0.2984, 0.669, 0.9623], ["O", 0.2561, 0.264, 0.6979], ["O", 0.1929, 0.1739, 0.8392], ["O", 0.6649, 0.3291, 0.6479], ["B", 0.1769, 0.5059, 0.786], ["O", 0.6536, 0.4863, 0.7023], ["O", 0.1851, 0.9735, 0.8926], ["O", 0.2051, 0.3948, 0.7777], ["O", 0.8419, 0.7024, 0.7666], ["O", 0.1827, 0.8762, 0.8016], ["O", 0.3893, 0.0589, 0.8509], ["O", 0.1732, 0.8167, 0.9676], ["O", 0.6668, 0.339, 0.9635], ["O", 0.299, 0.5506, 0.7177], ["O", 0.5212, 0.8833, 0.7087], ["O", 0.7659, 0.4311, 0.9051], ["Tb", 0.317, 0.4773, 0.6741], ["O", 0.326, 0.6679, 0.6492], ["Tb", 0.1407, 0.0303, 0.6785], ["Tb", 0.0084, 0.5172, 0.9021], ["O", 0.1303, 0.3269, 0.645], ["O", 0.1165, 0.0857, 0.7558], ["O", 0.5797, 0.3043, 0.8505], ["O", 0.5093, 0.504, 0.6496], ["O", 0.3386, 0.0435, 0.7031], ["Tb", 0.0335, 0.673, 0.7776], ["B", 0.0006, 0.3242, 0.6575], ["B", 0.4264, 0.116, 0.95], ["O", 0.4983, 0.4674, 0.8982], ["O", 0.4853, 0.4879, 0.9644], ["O", 0.8492, 0.6447, 0.6469], ["O", 0.9866, 0.474, 0.8524], ["O", 0.6649, 0.818, 0.9604], ["O", 0.0166, 0.9977, 0.9632], ["Tb", 0.7012, 0.7469, 0.8013], ["O", 0.4601, 0.9624, 0.7666], ["Tb", 0.7019, 0.2071, 0.9248], ["O", 0.8882, 0.966, 0.8977], ["Tb", 0.8407, 0.4312, 0.6844], ["Tb", 0.0329, 0.8492, 0.9314], ["Tb", 0.8892, 0.919, 0.7431], ["O", 0.6797, 0.771, 0.8749], ["O", 0.4878, 0.0376, 0.9624], ["O", 0.1555, 0.3253, 0.9631], ["O", 0.8761, 0.5717, 0.8215]]}, "definitions": "The barrier for holes is the channel's valence edge less the insulator's, and that for electrons is the insulator's conduction edge less the channel's. By our own rule, the glass's valence edge passes over one filled level for every 20 anions, which in oxides usually puts it 0.2 to 0.7 eV under the highest, and with nitrogen can put it further. Its conduction edge passes over up to as many empty levels that are spread over fewer than ten atoms.", "run_times": ["r²SCAN and HSE06 on the channel's crystal in our DFT code (8 atoms): 8 s on 16 vCPUs (Intel Xeon).", "melt, quench and vibrations of the glass with PET-MAD, 6 runs (100 atoms): 1,141 to 2,041 s each on 4 vCPUs (AMD EPYC, Intel Xeon).", "r²SCAN relaxation of the glass in our DFT code, 6 runs (100 atoms): 145 to 652 s each on 16 vCPUs (AMD EPYC).", "levels of the glass in our DFT code, once with HSE06 and twice with dielectric-dependent PBE0, 6 runs (100 atoms): 186 to 471 s each on 16 vCPUs (AMD EPYC, Intel Xeon).", "melt and quench of the insulator on the channel with PET-MAD, 10 runs (280 atoms): 829 to 5,136 s each on 16 vCPUs (AMD EPYC, Intel Xeon).", "r²SCAN relaxation of the stack in our DFT code, 10 runs (376 atoms): 219 to 445 s each on 16 vCPUs (AMD EPYC)."]}